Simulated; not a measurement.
{"formula": "MnFeCoGe", "space_group": "F-43m", "property": "band gap", "method": {"name": "HSE06, without phonons or spin–orbit coupling", "program": "dft", "known_error": "In our tests HSE06 and r²SCAN disagreed on which magnets are half-metals, as on Co₂MnSi and Co₂FeSi, and we have no test of one spin's gap against measurement."}, "notes": ["HSE06 exaggerates a metal's splitting of the spins, and can make a half-metal of one that really has no such gap, or no moments.", "The remaining notes are on the crystal's structure and ground state.", "r²SCAN puts the magnetic metals Cr, Fe and Co too low in energy beside many of their compounds, so one that has been made can seem unstable, most of all where that element is among its competing phases.", "r²SCAN can give a metal moments that are too large, or that the real one lacks, and can choose the wrong order."], "caution": "Some of these results are doubtful; see the notes after them.", "values": {"band_gap_eV": 0.0, "gap_of_one_spin_eV": 0.43}, "measured": ["Measured: band gap 0 eV (metallic, no gap)."], "structure": {"cell": {"a": 5.672}, "sites": [["Mn", "4a", 0, 0, 0], ["Fe", "4c", 0.25, 0.25, 0.25], ["Co", "4d", 0.75, 0.75, 0.75], ["Ge", "4b", 0.5, 0.5, 0.5]], "relaxed_in": "r²SCAN", "starting_structure": "a calculated one from the Materials Project"}, "ground_state": {"method": "r²SCAN", "program": "dft", "energy_above_hull_meV_per_atom": 129, "band_gap_eV": 0.0, "magnetic_order": "ferromagnetic"}, "notes_on_the_results": {"notes": ["It is a half-metal in HSE06: the minority spin has a gap of 0.43 eV, with the Fermi level about 0.3 eV above the gap's lower edge.", "HSE06's result is from a start with a U on the d or f orbitals (but none in the result), which ends 49 meV per atom below the usual start, with no atom moved.", "The moments change markedly in HSE06: one on Fe is 1.46 μB, against 0.21 μB in r²SCAN.", "In a metal a hybrid usually overstates the moments of d electrons, so the larger moment needn't be the right one.", "In r²SCAN it isn't a half-metal."]}, "run_times": {"this_property": ["HSE06 single point with band energies, 2 runs (4 atoms, 7×7×7 k-mesh, bands at 6 k-points, spin-polarised): 2.1 to 5.1 min each on 16 vCPUs (AMD EPYC).", "HSE06 single point (4 atoms, 7×7×7 k-mesh, spin-polarised): 29 s on 16 vCPUs (AMD EPYC).", "Together these used 2.1 vCPU-hours."]}}